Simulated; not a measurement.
{"formula": "Mg4CdS5", "space_group": "P3m1", "property": "electronic permittivity and Born charges", "method": {"name": "HSE06 perturbation theory, with the ions held, on the structure from r²SCAN", "program": "dft", "known_error": "In our tests of HSE06 on 19 crystals without moments, the electronic permittivity was typically 2% from the measured one, and at worst 35% too low."}, "notes": ["Those differ slightly, which adds to the error of any difference between the runs, and can by itself fail a check.", "The indices and the reflectance, at normal incidence, hold well below the gap and above the vibrations, and the polarisability is by Clausius and Mossotti's relation. A single permittivity is a mean over directions, and the single index and the reflectance follow from the mean electronic permittivity. The principal indices are listed lowest first, and the birefringence is their spread.", "Tensors have x along a and y in the plane of a and b, and a Born tensor is that of the atom at its site's listed position, with a row for each direction of the field. An element's sites are numbered in the structure's order.", "The structure's stability wasn't tested in HSE06.", "The remaining notes are on the crystal's structure and ground state.", "The gap in r²SCAN is typically 20 to 30% too narrow, by our tests."], "caution": "Some of these results are doubtful; see the notes after them.", "structure": {"cell": {"a": 4.055, "c": 32.621}, "sites": [["Mg", "1a", 0, 0, 0], ["Mg", "1a", 0, 0, 0.1967], ["Mg", "1a", 0, 0, 0.3936], ["Mg", "1a", 0, 0, 0.5905], ["Mg", "1a", 0, 0, 0.7954], ["Mg", "1b", "1/3", "2/3", 0.0983], ["Mg", "1b", "1/3", "2/3", 0.2952], ["Mg", "1b", "1/3", "2/3", 0.4921], ["Cd", "1b", "1/3", "2/3", 0.6916], ["Cd", "1b", "1/3", "2/3", 0.8963], ["S", "1a", 0, 0, 0.1215], ["S", "1a", 0, 0, 0.3184], ["S", "1a", 0, 0, 0.5153], ["S", "1a", 0, 0, 0.72], ["S", "1a", 0, 0, 0.9246], ["S", "1b", "1/3", "2/3", 0.023], ["S", "1b", "1/3", "2/3", 0.2199], ["S", "1b", "1/3", "2/3", 0.4168], ["S", "1b", "1/3", "2/3", 0.6134], ["S", "1b", "1/3", "2/3", 0.8181]], "relaxed_in": "r²SCAN", "starting_structure": "a calculated one from the Alexandria database"}, "values": {"electronic_permittivity": 3.99, "refractive_index": 2.0, "principal_refractive_indices": [1.992, 1.992, 2.007], "birefringence": 0.015, "reflectance_below_the_gap": 0.111, "electronic_polarisability_Å3_per_formula_unit": 27.7, "electronic_permittivity_tensor": [[3.97, 0, 0], [0, 3.97, 0], [0, 0, 4.03]], "born_charges_e": [{"site": "Mg1", "mean": 1.96, "tensor": [[1.87, 0, 0], [0, 1.87, 0], [0, 0, 2.13]]}, {"site": "Mg2", "mean": 1.96, "tensor": [[1.9, 0, 0], [0, 1.9, 0], [0, 0, 2.08]]}, {"site": "Mg3", "mean": 1.96, "tensor": [[1.9, 0, 0], [0, 1.9, 0], [0, 0, 2.08]]}, {"site": "Mg4", "mean": 1.9, "tensor": [[1.9, 0, 0], [0, 1.9, 0], [0, 0, 1.89]]}, {"site": "Mg5", "mean": 1.89, "tensor": [[1.87, 0, 0], [0, 1.87, 0], [0, 0, 1.94]]}, {"site": "Mg6", "mean": 1.96, "tensor": [[1.9, 0, 0], [0, 1.9, 0], [0, 0, 2.08]]}, {"site": "Mg7", "mean": 1.96, "tensor": [[1.9, 0, 0], [0, 1.9, 0], [0, 0, 2.08]]}, {"site": "Mg8", "mean": 1.96, "tensor": [[1.9, 0, 0], [0, 1.9, 0], [0, 0, 2.08]]}, {"site": "Cd1", "mean": 2.02, "tensor": [[2.1, 0, 0], [0, 2.1, 0], [0, 0, 1.85]]}, {"site": "Cd2", "mean": 2.02, "tensor": [[2.1, 0, 0], [0, 2.1, 0], [0, 0, 1.85]]}, {"site": "S1", "mean": -1.96, "tensor": [[-1.9, 0, 0], [0, -1.9, 0], [0, 0, -2.08]]}, {"site": "S2", "mean": -1.96, "tensor": [[-1.9, 0, 0], [0, -1.9, 0], [0, 0, -2.08]]}, {"site": "S3", "mean": -1.96, "tensor": [[-1.9, 0, 0], [0, -1.9, 0], [0, 0, -2.07]]}, {"site": "S4", "mean": -2.03, "tensor": [[-2.1, 0, 0], [0, -2.1, 0], [0, 0, -1.88]]}, {"site": "S5", "mean": -2.03, "tensor": [[-2.09, 0, 0], [0, -2.09, 0], [0, 0, -1.9]]}, {"site": "S6", "mean": -1.95, "tensor": [[-1.9, 0, 0], [0, -1.9, 0], [0, 0, -2.05]]}, {"site": "S7", "mean": -1.96, "tensor": [[-1.9, 0, 0], [0, -1.9, 0], [0, 0, -2.08]]}, {"site": "S8", "mean": -1.96, "tensor": [[-1.9, 0, 0], [0, -1.9, 0], [0, 0, -2.08]]}, {"site": "S9", "mean": -1.89, "tensor": [[-1.87, 0, 0], [0, -1.87, 0], [0, 0, -1.93]]}, {"site": "S10", "mean": -1.88, "tensor": [[-1.87, 0, 0], [0, -1.87, 0], [0, 0, -1.9]]}]}, "ground_state": {"method": "r²SCAN", "program": "dft", "energy_above_hull_meV_per_atom": 21, "magnetic_order": "none"}, "notes_on_the_results": {"notes": ["The field's k-mesh was a little too coarse. So HSE06's response is corrected by two thirds of the change that r²SCAN shows from that mesh to a converged one, since HSE06's electronic permittivity changed by about that share in our tests. Uncorrected, the mean electronic permittivity is 3.97."]}, "run_times": {"this_property": ["HSE06 single point (20 atoms, 25 k-points): 35 s on 16 vCPUs (AMD EPYC).", "HSE06 DFPT permittivity and Born charges with their ground state (20 atoms, 25 k-points): 8.8 min on 32 vCPUs (AMD EPYC).", "r²SCAN DFPT permittivity and Born charges with their ground state (20 atoms, 25 k-points): 62 s on 16 vCPUs (AMD EPYC).", "r²SCAN DFPT permittivity and Born charges with their ground state (20 atoms, 49 k-points, further k-points of its own for the field's response): 62 s on 16 vCPUs (AMD EPYC).", "Together these used 5.4 vCPU-hours."]}}